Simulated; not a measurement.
{"formula": "Ag4Au7Ga", "space_group": "P-1", "property": "Mössbauer parameters", "of": {"nucleus": "197Au"}, "method": {"name": "r²SCAN", "program": "dft", "known_error": "Those of linear gold(I) were 11 to 38% too small, and those of square-planar gold(III) up to 1.9 mm/s off, most of all where the measured one is near zero."}, "notes": ["Spin–orbit coupling is left out, which can move the gradients at and beside Au. In our tests it moved some heavy elements' by next to nothing, and Bi's in Bi₂Se₃ by over half."], "caution": "Some of these results are doubtful; see the notes after them.", "structure": {"cell": {"a": 4.862, "b": 5.097, "c": 9.257, "alpha": 77.38, "beta": 86.98, "gamma": 82.38}, "sites": [["Ag", "2i", 0.1449, 0.0629, 0.6927], ["Ag", "2i", 0.402, 0.6903, 0.2283], ["Au", "1a", 0, 0, 0], ["Au", "2i", 0.2269, 0.6131, 0.5384], ["Au", "2i", 0.3099, 0.1626, 0.3841], ["Au", "2i", 0.4717, 0.2342, 0.0844], ["Ga", "1c", 0, 0.5, 0]], "relaxed_in": "r²SCAN", "starting_structure": "a calculated one from the Alexandria database"}, "values": {"sites": {"Au1": {"isomer_shift_mm_per_s": null, "quadrupole_splitting_mm_per_s": 1.29, "Vzz_1e21_V_per_m2": 12.1, "asymmetry": 0.16, "Vzz_axis": "at 71° to its shortest bond (to Ga)"}, "Au2": {"isomer_shift_mm_per_s": null, "quadrupole_splitting_mm_per_s": 1.17, "Vzz_1e21_V_per_m2": 10.6, "asymmetry": 0.52, "Vzz_axis": "at 86° to its shortest bond (to Au)"}, "Au3": {"isomer_shift_mm_per_s": null, "quadrupole_splitting_mm_per_s": -0.67, "Vzz_1e21_V_per_m2": -5.78, "asymmetry": 0.8, "Vzz_axis": "at 31° to its shortest bond (to Au)"}, "Au4": {"isomer_shift_mm_per_s": null, "quadrupole_splitting_mm_per_s": 0.42, "Vzz_1e21_V_per_m2": 3.7, "asymmetry": 0.72, "Vzz_axis": "at 69° to its shortest bond (to Ga)"}}}, "ground_state": {"method": "r²SCAN", "program": "dft", "energy_above_hull_meV_per_atom": 73, "magnetic_order": "none"}, "notes_on_the_results": {"notes": ["The parameters are for atoms at rest. Velocities are for the γ ray of 77.3 keV. The splitting has the sign of eQVzz, for the ground level's tabulated quadrupole moment Q of +547 mb (Stone, IAEA, INDC(NDS)-0833, 2021). A site's number counts its element's sites in the structure's order.", "At Au1 the isomer shift comes out as +2.12 mm/s.", "At Au2 the isomer shift comes out as +0.53 mm/s.", "At Au3 the isomer shift comes out as +0.57 mm/s.", "At Au3, a coarser mesh of k-points changes the quadrupole splitting by 0.04 mm/s.", "At Au4 the isomer shift comes out as +0.86 mm/s.", "At Au4, a coarser mesh of k-points changes the quadrupole splitting by 0.05 mm/s.", "By Löwdin's projections in the DFT code, Au1's d orbitals hold 9.70 electrons, and dxy + dx²−y² − (dxz + dyz)/2 − dz² is −0.05, with z along the axis of Vzz; Au2's d orbitals hold 9.79 electrons, and dxy + dx²−y² − (dxz + dyz)/2 − dz² is −0.02, with z along the axis of Vzz; Au3's d orbitals hold 9.79 electrons, and dxy + dx²−y² − (dxz + dyz)/2 − dz² is +0.01, with z along the axis of Vzz. These counts move charge from anions to cations, so they compare only between sites with like neighbours, and to about 0.03 electron. A positive imbalance makes Vzz more positive, but uneven p orbitals, which aren't counted, often outweigh it.", "The isomer shift is against a source in Pt, from the density at the nucleus by a straight line that is fitted to the measured shifts of 12 sites. It misses those by nearly a fifth of their range, so the shift isn't given as a value."]}, "run_times": {"this_property": ["r²SCAN single point with electric field gradients (12 atoms, 910 k-points): 58 s on 16 vCPUs (Intel Xeon).", "r²SCAN single point with electric field gradients on a coarser k-mesh as a check (12 atoms, 440 k-points): 63 s on 16 vCPUs (Intel Xeon).", "r²SCAN single point (12 atoms, 400 k-points): 65 s on 16 vCPUs (Intel Xeon).", "Together these used 50 vCPU-minutes."]}}